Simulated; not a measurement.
{"formula": "C4H4N4O8", "space_group": "P-1", "property": "orbital make-up of the electronic states", "method": {"name": "r²SCAN+rVV10, with Löwdin's projections of the states", "program": "our DFT code", "known_error": "In our tests on 61 crystals, our DFT code and VASP agreed within 0.05 eV on a centre and 1 point on a share nine times in ten, but another choice of orbitals often changes a share by 10 to 60% of itself, and typically moves a centre by 0.1 eV, or by 0.3 for an early metal's d and 0.7 for a metal's p."}, "notes": ["Our DFT code projects the states on free atoms' orbitals, made orthogonal by Löwdin's method, and our own script averages over energy, so counts and shares are approximate.", "A shell's centre is the mean energy of the middle 80% of its filled states, over all its element's atoms, and its marks are the means around their 10% and 90% points. Its count includes its share of the bonds, so a formally empty shell has one too.", "Energies are from the valence-band top, and states are counted down to −12 eV. A shell may have gaps between its marks, so its centre is a mean and needn't be a level. Weight in a distant band can pull a mark far out, and the centre too.", "The shares of the highest filled and the lowest empty state are means over any states that are degenerate with them. Those within 0.3 eV can differ, since a flatter band nearby can outweigh that state.", "The rest of the states lies in shells that aren't named, such as most elements' outer s, or in no orbital, as between the atoms.", "The remaining notes are on the crystal's structure and ground state.", "In a crystal of molecules, the gap in r²SCAN+rVV10 was typically 35 to 45% narrower than by G₀W₀ in our tests."], "caution": "Some of these results are doubtful; see the notes after them.", "values": {"filled_shells": {"C 2p": {"electrons_per_atom": 2.7, "centre_eV": -4.35, "lower_mark_eV": -10.0, "upper_mark_eV": -1.0}, "H 1s": {"electrons_per_atom": 0.7, "centre_eV": -5.18, "lower_mark_eV": -11.0, "upper_mark_eV": -1.8}, "O 2p": {"electrons_per_atom": 4.3, "centre_eV": -2.6, "lower_mark_eV": -7.4, "upper_mark_eV": -0.2}, "N 2p": {"electrons_per_atom": 2.1, "centre_eV": -7.11, "lower_mark_eV": -10.6, "upper_mark_eV": -5.2}}, "shares_within_0.3_eV_of_the_valence_band_top_percent": {"O 2p": 88, "C 2p": 8, "N 2p": 1, "H 1s": 1, "the rest": 2}, "shares_within_0.3_eV_of_the_conduction_band_bottom_percent": {"O 2p": 55, "N 2p": 37, "C 2p": 3, "H 1s": 1, "the rest": 4}, "shares_of_the_highest_filled_state_percent": {"O 2p": 83, "C 2p": 13, "N 2p": 1, "H 1s": 1, "the rest": 2}, "shares_of_the_lowest_empty_state_percent": {"O 2p": 54, "N 2p": 36, "C 2p": 4, "H 1s": 1, "the rest": 5}}, "structure": {"cell": {"a": 6.091, "b": 7.451, "c": 8.907, "alpha": 85.31, "beta": 86.61, "gamma": 86.9}, "sites": [["C", "2i", 0.0307, 0.0056, 0.1166], ["C", "2i", 0.0884, 0.8679, 0.9999], ["C", "2i", 0.4308, 0.3694, 0.4877], ["C", "2i", 0.4517, 0.4888, 0.6176], ["H", "2i", 0.0144, 0.7389, 0.0279], ["H", "2i", 0.2637, 0.8471, 0.9722], ["H", "2i", 0.2625, 0.3532, 0.4591], ["H", "2i", 0.5182, 0.2383, 0.5019], ["O", "2i", 0.0647, 0.2156, 0.6959], ["O", "2i", 0.1054, 0.623, 0.595], ["O", "2i", 0.2035, 0.5472, 0.823], ["O", "2i", 0.2426, 0.0834, 0.3123], ["O", "2i", 0.249, 0.9579, 0.6962], ["O", "2i", 0.2967, 0.5007, 0.1959], ["O", "2i", 0.3602, 0.144, 0.0795], ["O", "2i", 0.45, 0.7536, 0.2162], ["N", "2i", 0.1085, 0.0618, 0.7464], ["N", "2i", 0.2295, 0.0848, 0.1771], ["N", "2i", 0.2329, 0.5579, 0.6867], ["N", "2i", 0.4184, 0.5955, 0.2532]], "relaxed_in": "r²SCAN+rVV10", "starting_structure": "a measured one from the Crystallography Open Database"}, "ground_state": {"method": "r²SCAN+rVV10", "program": "our DFT code", "energy_above_hull_meV_per_atom": 828, "magnetic_order": "none"}, "notes_on_the_results": {"notes": ["What a shell has below the lowest energy that is counted, as in the 2s bands of N, O and F, is left out, so its count can be short. That limit may run through a band here, so the marks and centres of C 2p, H 1s and N 2p may depend on it.", "The remaining notes are on the crystal's structure and ground state.", "Its volume ends 6% smaller than in the measured structure from which it began. The calculation leaves out thermal and zero-point expansion."]}, "run_times": {"this_property": ["Our DFT code, r²SCAN+rVV10 single point with density of states (40 atoms, 48 k-points, 504-point k-mesh for the density of states): 90 s on 16 vCPUs (AMD EPYC)."]}}